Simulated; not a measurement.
{"defect": "a vacancy of O", "passivant": "H", "place": "4.8 Å into the amorphous GeO₂ from interface 1, Ge(001) under GeO₂", "stack": "GeO₂ on Ge(001)", "series": ["the passivants of one O vacancy (at O186, a vacancy of O) in a stack of GeO₂ on Ge(001), by the passivant", "H at the O vacancy of amorphous GeO₂ in a stack of GeO₂ on Ge(001), by its depth at interface 1, Ge(001) under GeO₂"], "model": "The clean cell has 193 atoms and is 11.4 × 11.4 Å in the plane. It repeats 18 Å of Ge and 11 Å of amorphous GeO₂, with no vacuum. In the plane the Ge has r²SCAN's lattice constant (a = 5.677 Å). The film is one small, fully bonded network of about 3.6 g/cm³, which stands in for the glass. The channel's atoms with one, two and three bonds to O number 4, 4 and 0 at interface 1, and 1, 4 and 3 at interface 2. The cell is one of 48 networks that were annealed by switching bonds under a model of springs, with six H atoms on chosen sorts of site. The learned potential PET-MAD relaxed the lowest, and r²SCAN chose among eight for a low energy, a clean gap, a small field in the channel and a usual density. The cell was aged until 47 anneals and pushes with PET-MAD proposed nothing that r²SCAN put 0.01 eV lower. r²SCAN then relaxed its atoms and its period. A real interface has many local structures, and this is only one.", "method": "Plane-wave PAW DFT in our DFT code, with waves that fade out about a cutoff of 510 eV and end at 561, the one k-point (¼, ¼, ¼) and 0.01 eV of Gaussian smearing. The meta-GGA r²SCAN and the screened hybrid HSE06 each relaxed all the atoms, at a fixed lattice. The learned potential PET-MAD, which knows no charge, relaxed 48 starts of the bare defect and 86 with the passivant, and proposed their forms. Rough neutral single points, and then the relaxed states' orbitals, suggested which charges could be stable with the Fermi level between about -1.6 and 1.8 eV on HSE06's scale below. No charge past ±4 was tried, nor past ±2 in a cell that differs from the clean one only by an O atom or an added H. r²SCAN relaxed the likeliest forms, and any that were built by rule, with the charge +2, +1, 0, −1 or −2 when bare and +2, +1, 0, −1, −2 or −3 with the passivant. In each charge that the bare defect or the passivated one held, it also relaxed any new form among the lowest two that another learned potential found from those forms and 32 or more distortions. For the bare and the passivated defect that search had two rounds, whose starts and forms are counted together, repeats included. The second had more and other distortions, and handed up to twice as many forms to r²SCAN. In the end, in the model of the images, one Gaussian and its dipole were replaced, unless that gave a lower energy, by three Gaussian charges of either sign, at the defect's centre and 4 Å above and below it, which add up to its own and are fitted to the far atoms' potential. The forms were then ranked again. HSE06 relaxed the lowest of them, and further starts. Each charge's lowest state was then solved again with a free spin and a search for lower electronic states. A charge counts only if it stays at the defect, and its periodic images are removed by this study's own solution of Komsa and Pasquarello's model for layered dielectrics. The single points are only of the charges that HSE06 holds. So small a cell can't show a shallow level. A layer's band edges are calculated apart, in the same functional on a k-mesh, and lined up by the potential at its inner atoms. They are the bulk material's, and lack a thin layer's confinement, though a monolayer's are those of the lone sheet. A crystal's have r²SCAN's shift from spin–orbit coupling, which nothing else has, and a glass's lie in the tails of its bands. No energy has vibrations or temperature.", "known_errors": "Against 10 measured activation energies of H₂'s reaction with dangling bonds and of the H's loss, with zero-point terms, HSE06 was 0.35 eV off on average (16% of their size). That missed our marks, but beat predicting no change between like cases. The others' mean misses were: HISS 0.36 eV (17%), r²SCAN 0.39 eV (18%). At the Si and Ge of a channel, its barriers counted from H₂ in the gas were on average 0.33 eV too low (21%), and its energies to free an H atom 0.48 eV too high (18%). Some of the measured barriers count from H₂ dissolved in the oxide, which could move that first error by 0.1 eV (6%) either way. Those are all in Si, SiGe, SiC or SiO₂, and no other material's, passivant's or step's energy was checked. r²SCAN's anharmonic X–H stretches were on average 2.6% from 12 measured ones, some of them on free surfaces. That failed our check, as it did no better between like cases than predicting no change. Against 10 measured levels of dangling bonds at Si and SiC under SiO₂, HSE06 was 0.58 eV off on average (28% of the gap). That failed our check, as it did no better between like cases than predicting no change. On Si its +1/0 levels were on average 0.31 eV too low (28%), and its 0/−1 levels 0.13 eV too high (12%). On SiC those of a C adatom over a second-layer C, which may not be the measured centre, were 2.01 eV too high (62%). Against 46 measured levels of main-group defects in bulk crystals, placed in the middle of such stacks' channels, HSE06 gave a value for 43, and was 0.13 eV off on average (7% of the gap). That missed our marks, but beat predicting no change between like cases. Against 24 measured levels of transition metals placed likewise, HSE06 was 0.18 eV off on average (13% of the gap). That passed our check. Against 9 measured levels in insulators, which are less surely assigned, HSE06 gave a value for 7, and was 0.54 eV off on average (8% of the insulator's calculated gap), mostly too low. That missed our marks, but beat predicting no change between like cases. Against 36 measured valence offsets at insulators, HSE06 was 0.73 eV off on average (36% of their size), mostly too low. That missed our marks, but beat predicting no change between like cases. HSE06's isotropic hyperfine couplings were a median of 22% from 9 measured ones. That missed our marks, but beat predicting no change between like cases. This stack's HSE06 barrier for holes from Ge into amorphous GeO₂, as a mean over its interfaces, is 0.64 eV (16%) under the median of 3 laboratories' measurements, which span 0.9 eV. A 4×4 k-mesh moved r²SCAN's formation energies of seven defects by up to 0.03 eV (about 1%) in a stack on Si that is 12 Å wide, and a Si vacancy's by 0.18 eV (about 5%) in one of 11 Å. The search for forms had one round unless the method says two, and it can miss a lower one, above all in a glass. After one round, a harder search put some charge over 0.1 eV lower in r²SCAN in 18 of 70 random defects, by 0.55 eV on average (19% of those formation energies) and up to 1.3. After two, a third round did so in 8 of 50 others, by 0.47 eV on average (23% of those formation energies) and up to 1.0. A state with fewer than two unpaired electrons had our DFT code's light search for lower electronic states, and its standard one lowered none of 180 such states. In 139 defects, VASP's r²SCAN levels on the same structures differed by 0.02 eV on average (0.8% of the first layer's HSE06 gap). In 73 cases drawn at random, a wider search from another seed found a passivated form over 0.1 eV lower in r²SCAN for 21, by up to 3.44 eV (74% of its binding energy). In 69 cases, VASP's r²SCAN binding energy on the same structures differed by 0.03 eV on average (0.5%).", "notes": ["In HSE06's charge 0 the passivant has left the vacancy's neighbours, and bonds only to O136. That charge's energies and levels are those of the open vacancy with the passivant beside it.", "In HSE06's charge −1 the passivant has left the vacancy's neighbours, and bonds only to O136. That charge's energies and levels are those of the open vacancy with the passivant beside it.", "The lone interstitial: In HSE06's charge +1 it brings the new bond O136–H194. In HSE06's charge −1 it brings the new bond O193–H194.", "At a level outside the gap of Ge, one of the two charges would in time give its carrier to those bands. It stays at the defect here, since this thin cell's gap is wider or its own atoms hold it.", "Bare: The defect may have further levels in its own layer's wider gap, since a charge whose orbital lies in the bands of Ge can't be kept on it here.", "With the passivant: The defect may have further levels in its own layer's wider gap, since a charge whose orbital lies in the bands of Ge can't be kept on it here.", "Bare: In a separate study of the same states, a cell of twice the area moved HSE06's level +2/+1 by +0.27 eV (41% of the gap). So the levels aren't converged to better than that."], "conventions": "Edges, levels and orbitals count from each functional's own valence edge of Ge, where that layer comes nearest to the bare defect, though a lone interstitial inside that layer counts from the edge at its own place. A built-in field makes that edge vary with depth, which moves any energy that changes the charge. A binding energy is what it takes to remove the passivant, and a reaction energy is negative where passivation gives energy off. An energy at an edge or at mid-gap has the Fermi level there in Ge, and each defect in its lowest held charge. Atoms keep their numbers in the clean stack, added ones follow those, and z runs across the layers. Each near atom is at its periodic image nearest the defect, so a bond may cross the cell's edge. An IAO charge is an atom's charge in our DFT code's intrinsic atomic orbitals.", "band_edges_eV": {"HSE06": {"Ge": {"valence": 0.0, "conduction": 0.67}, "amorphous GeO₂": {"valence": -3.41, "conduction": 1.78}}, "HISS": {"Ge": {"valence": 0.0, "conduction": 0.93}, "amorphous GeO₂": {"valence": -3.91, "conduction": 2.37}}, "TASK": {"Ge": {"valence": 0.0, "conduction": 0.73}, "amorphous GeO₂": {"valence": -3.0, "conduction": 2.23}}, "r²SCAN": {"Ge": {"valence": 0.0, "conduction": 0.26}, "amorphous GeO₂": {"valence": -2.73, "conduction": 1.21}}, "G₀W₀ from HSE06, in the bulk crystal, on HSE06's scale, with no like correction to the defect's levels": {"known_error": "G₀W₀'s edges aren't shown to be better than the hybrids'.", "Ge": {"valence": -0.51, "conduction": 0.27}}}, "binding_energy_eV": {"against a free H atom": {"with both in charge +1": {"HSE06": 3.54, "HISS": 3.69, "r²SCAN": 3.53}, "with both in charge 0": {"HSE06": 2.46, "HISS": 2.46, "r²SCAN": 2.51}, "with both in charge −1": {"HSE06": 3.11, "HISS": 3.21, "r²SCAN": 3.03}, "at the valence edge": {"HSE06": 3.13, "HISS": 3.45, "r²SCAN": 2.9}, "at mid-gap": {"HSE06": 2.79, "HISS": 2.99, "r²SCAN": 2.77}, "at the conduction edge": {"HSE06": 2.48, "HISS": 2.54, "r²SCAN": 2.64}}, "against interstitial H, as found at one place 5.0 Å into the amorphous GeO₂": {"at the valence edge, where HSE06 gives that the charge +1": {"HSE06": 0.83, "r²SCAN": 0.78}, "at mid-gap, where HSE06 gives that the charge +1": {"HSE06": 0.83, "r²SCAN": 0.78}, "at the conduction edge, where HSE06 gives that the charge −1": {"HSE06": 0.34, "r²SCAN": 0.61}}}, "reaction_energy_at_mid-gap_eV": {"exchanging atoms with H₂ molecules": {"HSE06": -0.53, "HISS": -0.73, "r²SCAN": -0.44}}, "effect on the gap of Ge": {"bare, it is neutral across the gap; with the passivant, it has a deep level in the gap, but in charge −1 the passivant has left the vacancy": ["HSE06", "HISS", "TASK"], "bare, it is neutral across the gap; with the passivant, it has the charge +1 across the gap, as a fixed charge or an ionised donor": ["r²SCAN"]}, "lowest_held_charges_as_the_Fermi_level_rises_through_that_gap": {"bare": {"HSE06": ["0"], "HISS": ["0"], "TASK": ["0"], "r²SCAN": ["0"]}, "passivated": {"HSE06": ["+1", "−1"], "HISS": ["+1", "−1"], "TASK": ["+1", "−1"], "r²SCAN": ["+1"]}}, "charge_transition_levels_eV": {"bare": {"+1/0": {"HSE06": -0.41, "HISS": -0.24, "TASK": -0.63, "r²SCAN": -0.63}, "0/−1": {"HSE06": 1.29, "HISS": 1.6, "TASK": 1.14, "r²SCAN": 0.95}}, "passivated": {"+1/0, which are never the lowest together in HSE06": {"HSE06": 0.66, "HISS": 0.99, "TASK": 0.76, "r²SCAN": 0.39}, "+1/−1": {"HSE06": 0.66, "HISS": 0.92, "TASK": 0.65, "r²SCAN": 0.41}, "0/−1, which are never the lowest together in HSE06": {"HSE06": 0.65, "HISS": 0.85, "TASK": 0.53, "r²SCAN": 0.43}, "−1/−2, which are never the lowest together in HSE06": {"HSE06": 1.38, "HISS": 1.68, "TASK": 0.82, "r²SCAN": 1.08}, "−1/−3": {"HSE06": 1.07, "HISS": 1.33, "TASK": 0.8, "r²SCAN": 0.83}, "−2/−3, which are never the lowest together in HSE06": {"HSE06": 0.77, "HISS": 0.99, "TASK": 0.77, "r²SCAN": 0.58}}}, "agreement_of_the_functionals": {"spread_of_the_binding_energy_at_mid-gap": "0.22 eV, or 8% of HSE06's binding energy", "all_give_the_reaction_with_the_elements_one_sign": true}, "bare_at_mid-gap_in_HSE06": [{"charge": "0", "net_spin_moment_mu_B": 0, "atoms": [{"atom": "Ge124", "bonds_angstrom": {"O172": 1.755, "O151": 1.763, "O175": 1.767, "Ge125": 2.523}, "bond_angles_degrees": [90.9, 100.6, 101.4, 107.5, 111.5, 140.2], "iao_charge": 1.26, "iao_charge_in_the_clean_stack": 1.66}, {"atom": "Ge125", "bonds_angstrom": {"O132": 1.773, "O193": 1.784, "O136": 1.805, "Ge124": 2.523}, "bond_angles_degrees": [75.9, 95.3, 102.2, 105.3, 114.7, 148.5], "iao_charge": 1.24, "iao_charge_in_the_clean_stack": 1.65}], "distances_across_the_defect_angstrom": {"Ge124–Ge125": 2.52}, "new_bonds_angstrom": {"Ge124–Ge125": 2.52}, "largest_move_of_a_host_atom_angstrom": {"within 5 Å": 0.29, "beyond": 0.18}, "localised_orbitals": [{"eV": -2.61, "spin": "both", "filling": 1.0, "share_on_the_near_atoms": 0.63, "largest_shares": {"Ge125": 0.13, "Ge124": 0.13, "O136": 0.08, "O175": 0.07}}], "included_correction_for_periodic_images_eV": 0.0}], "passivated_in_HSE06": [{"charge": "+1", "net_spin_moment_mu_B": 0, "atoms": [{"atom": "H194", "bonds_angstrom": {"Ge124": 1.506}, "iao_charge": -0.08}, {"atom": "Ge124", "bonds_angstrom": {"H194": 1.506, "O175": 1.737, "O172": 1.754, "O151": 1.788}, "bond_angles_degrees": [101.6, 104.5, 104.9, 113.1, 113.2, 118.1], "iao_charge": 1.41, "iao_charge_in_the_clean_stack": 1.66}, {"atom": "Ge125", "bonds_angstrom": {"O173": 1.733, "O136": 1.76, "O193": 1.768, "O132": 1.781}, "bond_angles_degrees": [101.7, 102.6, 102.7, 112.2, 112.4, 122.0], "iao_charge": 1.66, "iao_charge_in_the_clean_stack": 1.65}, {"atom": "Ge113", "bonds_angstrom": {"O162": 1.728, "O191": 1.729, "O132": 1.732, "O142": 1.856}, "bond_angles_degrees": [100.9, 103.6, 108.3, 111.7, 111.7, 119.3], "iao_charge": 1.64, "iao_charge_in_the_clean_stack": 1.65}, {"atom": "O173", "bonds_angstrom": {"Ge125": 1.733, "Ge111": 1.762}, "bond_angles_degrees": [155.2], "iao_charge": -0.84, "iao_charge_in_the_clean_stack": -0.83}], "distances_across_the_defect_angstrom": {"Ge124–Ge125": 4.06}, "new_bonds_angstrom": {"Ge113–O142": 1.86, "Ge124–H194": 1.51, "Ge125–O173": 1.73}, "broken_bonds_angstrom": {"Ge113–O173": 3.11}, "largest_move_of_a_host_atom_angstrom": {"within 5 Å": 1.45, "beyond": 0.45}, "included_correction_for_periodic_images_eV": 0.16, "near_atoms_angstrom": {"O136": [-0.19, -0.78, 1.03], "Ge109": [-1.67, 0.16, 1.39], "Ge125": [1.37, -0.35, 1.71], "H194": [0.61, 2.13, -0.86], "O167": [0.59, -0.56, -2.37], "O132": [1.34, 1.43, 1.58], "O175": [-1.56, 1.79, 0.85], "Ge124": [-0.48, 2.8, -0.07], "O193": [2.89, -0.76, 0.9], "O190": [-3.1, -0.53, 0.63], "H106": [-1.18, -3.16, 0.63], "O155": [0.88, -3.18, -1.07], "O163": [-1.84, 0.08, 3.12], "O173": [1.45, -0.6, 3.42], "Ge121": [1.39, 0.46, -3.56], "O151": [0.14, 3.99, 1.12], "O185": [2.97, 0.68, -2.8], "O183": [0.57, 2.0, -3.61], "O172": [-1.6, 3.7, -1.06], "Ge113": [2.55, 2.18, 2.57], "O105": [-1.54, -4.01, 0.37], "O191": [3.9, 1.11, 2.68], "O142": [2.97, 3.73, 1.63], "O162": [1.87, 2.85, 4.01], "Ge111": [1.95, -1.42, 4.9]}}, {"charge": "0", "net_spin_moment_mu_B": 1, "atoms": [{"atom": "H194", "bonds_angstrom": {"O136": 0.974}, "iao_charge": 0.41}, {"atom": "Ge124", "bonds_angstrom": {"O175": 1.773, "O151": 1.79, "O172": 1.791}, "bond_angles_degrees": [100.1, 101.5, 105.4], "iao_charge": 1.2, "iao_charge_in_the_clean_stack": 1.66}, {"atom": "Ge125", "bonds_angstrom": {"O193": 1.809, "O132": 1.815}, "bond_angles_degrees": [100.7], "iao_charge": 0.93, "iao_charge_in_the_clean_stack": 1.65}, {"atom": "O136", "bonds_angstrom": {"H194": 0.974, "Ge109": 1.764}, "bond_angles_degrees": [111.2], "iao_charge": -0.78, "iao_charge_in_the_clean_stack": -0.83}], "distances_across_the_defect_angstrom": {"Ge124–Ge125": 3.01}, "new_bonds_angstrom": {"O136–H194": 0.97}, "broken_bonds_angstrom": {"Ge125–O136": 2.5}, "largest_move_of_a_host_atom_angstrom": {"within 5 Å": 0.95, "beyond": 0.28}, "hirshfeld_spins": {"Ge124": 0.43, "Ge125": 0.16, "O172": 0.1, "O151": 0.09}, "hyperfine_couplings_MHz": [{"atom": "Ge124", "isotope": "Ge-73", "isotropic": -600.4, "principal_values": [-635.9, -582.8, -582.6]}, {"atom": "Ge125", "isotope": "Ge-73", "isotropic": -314.9, "principal_values": [-324.2, -312.7, -307.8]}, {"atom": "O172", "isotope": "O-17", "isotropic": -46.0, "principal_values": [-81.7, -28.6, -27.7]}, {"atom": "O193", "isotope": "O-17", "isotropic": -65.2, "principal_values": [-78.2, -59.1, -58.2]}], "localised_orbitals": [{"eV": -2.05, "spin": "down", "filling": 1.0, "share_on_the_near_atoms": 0.69, "largest_shares": {"Ge125": 0.31, "O132": 0.09, "O193": 0.07, "Ge124": 0.06}}, {"eV": -0.72, "spin": "up", "filling": 1.0, "share_on_the_near_atoms": 0.93, "largest_shares": {"Ge124": 0.32, "Ge125": 0.22, "O172": 0.08, "O151": 0.07}}, {"eV": 1.1, "spin": "down", "filling": 0.0, "share_on_the_near_atoms": 0.88, "largest_shares": {"Ge124": 0.38, "Ge125": 0.14, "O172": 0.09, "O175": 0.08}}], "included_correction_for_periodic_images_eV": 0.0}, {"charge": "−1", "net_spin_moment_mu_B": 0, "atoms": [{"atom": "H194", "bonds_angstrom": {"O136": 0.972}, "iao_charge": 0.4}, {"atom": "Ge124", "bonds_angstrom": {"O175": 1.864, "O172": 1.892, "O151": 1.905}, "bond_angles_degrees": [92.0, 92.2, 94.0], "iao_charge": 0.83, "iao_charge_in_the_clean_stack": 1.66}, {"atom": "Ge125", "bonds_angstrom": {"O193": 1.829, "O132": 1.842}, "bond_angles_degrees": [98.1], "iao_charge": 0.87, "iao_charge_in_the_clean_stack": 1.65}, {"atom": "O136", "bonds_angstrom": {"H194": 0.972, "Ge109": 1.763}, "bond_angles_degrees": [112.1], "iao_charge": -0.79, "iao_charge_in_the_clean_stack": -0.83}], "distances_across_the_defect_angstrom": {"Ge124–Ge125": 3.25}, "new_bonds_angstrom": {"O136–H194": 0.97}, "broken_bonds_angstrom": {"Ge125–O136": 2.54}, "largest_move_of_a_host_atom_angstrom": {"within 5 Å": 1.14, "beyond": 0.48}, "localised_orbitals": [{"eV": -1.24, "spin": "both", "filling": 1.0, "share_on_the_near_atoms": 0.53, "largest_shares": {"Ge125": 0.27, "O193": 0.07, "O132": 0.06, "Ge124": 0.04}}, {"eV": 0.26, "spin": "both", "filling": 1.0, "share_on_the_near_atoms": 0.92, "largest_shares": {"Ge124": 0.43, "O172": 0.11, "Ge125": 0.11, "O175": 0.1}}], "included_correction_for_periodic_images_eV": 0.13}, {"charge": "−2", "net_spin_moment_mu_B": 1, "atoms": [{"atom": "H194", "bonds_angstrom": {"Ge124": 1.515}, "iao_charge": -0.11}, {"atom": "Ge124", "bonds_angstrom": {"H194": 1.515, "O175": 1.745, "O172": 1.749, "O151": 1.76}, "bond_angles_degrees": [103.3, 105.6, 105.7, 111.3, 114.5, 115.2], "iao_charge": 1.41, "iao_charge_in_the_clean_stack": 1.66}, {"atom": "Ge125", "bonds_angstrom": {"O132": 1.797, "O193": 1.8, "O136": 1.824}, "bond_angles_degrees": [99.4, 102.6, 123.2], "iao_charge": 1.25, "iao_charge_in_the_clean_stack": 1.65}], "distances_across_the_defect_angstrom": {"Ge124–Ge125": 3.56}, "new_bonds_angstrom": {"Ge124–H194": 1.52}, "largest_move_of_a_host_atom_angstrom": {"within 5 Å": 0.99, "beyond": 0.78}, "hirshfeld_spins": {"Ge125": 0.53, "O136": 0.12, "O193": 0.12}, "hyperfine_couplings_MHz": [{"atom": "Ge125", "isotope": "Ge-73", "isotropic": -751.0, "principal_values": [-789.3, -732.9, -730.8]}, {"atom": "O136", "isotope": "O-17", "isotropic": -93.9, "principal_values": [-137.8, -72.3, -71.8]}, {"atom": "O193", "isotope": "O-17", "isotropic": -93.0, "principal_values": [-135.6, -72.0, -71.4]}, {"atom": "O132", "isotope": "O-17", "isotropic": -57.9, "principal_values": [-78.3, -48.1, -47.3]}], "localised_orbitals": [{"eV": -1.12, "spin": "up", "filling": 1.0, "share_on_the_near_atoms": 0.72, "largest_shares": {"Ge125": 0.34, "O193": 0.1, "O136": 0.1, "O132": 0.05}}, {"eV": 1.2, "spin": "down", "filling": 0.0, "share_on_the_near_atoms": 0.86, "largest_shares": {"Ge125": 0.43, "O136": 0.12, "O193": 0.12}}], "included_correction_for_periodic_images_eV": 0.15}, {"charge": "−3", "net_spin_moment_mu_B": 0, "atoms": [{"atom": "H194", "bonds_angstrom": {"Ge124": 1.51}, "iao_charge": -0.1}, {"atom": "Ge124", "bonds_angstrom": {"H194": 1.51, "O175": 1.736, "O172": 1.769, "O151": 1.77}, "bond_angles_degrees": [101.2, 103.2, 107.6, 109.2, 114.8, 118.9], "iao_charge": 1.39, "iao_charge_in_the_clean_stack": 1.66}, {"atom": "Ge125", "bonds_angstrom": {"O193": 1.915, "O132": 1.918, "O136": 2.018}, "bond_angles_degrees": [90.0, 94.5, 114.2], "iao_charge": 0.85, "iao_charge_in_the_clean_stack": 1.65}], "distances_across_the_defect_angstrom": {"Ge124–Ge125": 3.57}, "new_bonds_angstrom": {"Ge124–H194": 1.51}, "largest_move_of_a_host_atom_angstrom": {"within 5 Å": 1.19, "beyond": 0.81}, "localised_orbitals": [{"eV": 0.11, "spin": "both", "filling": 1.0, "share_on_the_near_atoms": 0.8, "largest_shares": {"Ge125": 0.39, "O193": 0.13, "O136": 0.12}}], "included_correction_for_periodic_images_eV": 0.91}], "hydrogen's_vibrations_in_r²SCAN": {"charge": "+1", "stretches_with_only_that_bond's_atoms_moving_per_cm": [{"bond": "Ge124–H194", "length_angstrom": 1.505, "with_H": {"harmonic": 2241, "anharmonic_fundamental": 2176}, "with_D": {"harmonic": 1596, "anharmonic_fundamental": 1563}}], "harmonic_modes_of_its_H_with_all_other_atoms_held_per_cm": [663, 727, 2227], "their_zero_point_energy_eV": {"H": 0.224, "D": 0.159}}, "higher_forms_with_the_passivant": {"charge +1": {"HSE06": [{"eV_higher": 0.07, "net_spin_moment_mu_B": 0, "new_bonds_angstrom": {"Ge113–O142": 1.85, "Ge125–O173": 1.73, "O172–H194": 0.97}, "broken_bonds_angstrom": {"Ge113–O173": 3.07}}], "r²SCAN": [{"eV_higher": 0.06, "net_spin_moment_mu_B": 0, "new_bonds_angstrom": {"Ge113–O142": 1.85, "Ge125–O173": 1.74, "O172–H194": 0.97}, "broken_bonds_angstrom": {"Ge113–O173": 3.06}}, {"eV_higher": 0.2, "net_spin_moment_mu_B": 0, "new_bonds_angstrom": {"Ge113–O142": 1.85, "Ge125–O173": 1.73, "O175–H194": 0.98}, "broken_bonds_angstrom": {"Ge113–O173": 3.24}}, {"eV_higher": 0.31, "net_spin_moment_mu_B": 0, "new_bonds_angstrom": {"Ge113–O142": 1.84, "Ge125–O173": 1.74, "O175–H194": 0.99}, "broken_bonds_angstrom": {"Ge113–O173": 3.09}}, {"eV_higher": 0.35, "net_spin_moment_mu_B": 0, "new_bonds_angstrom": {"Ge113–O142": 1.85, "Ge125–O173": 1.74, "O172–H194": 0.97}, "broken_bonds_angstrom": {"Ge113–O173": 3.14}}, {"eV_higher": 0.46, "net_spin_moment_mu_B": 0, "new_bonds_angstrom": {"Ge113–O142": 1.87, "Ge125–O173": 1.75, "O151–H194": 0.98}, "broken_bonds_angstrom": {"Ge113–O173": 3.08, "Ge124–O151": 3.47}}, {"eV_higher": 0.62, "net_spin_moment_mu_B": 0, "new_bonds_angstrom": {"Ge124–Ge125": 2.57, "O136–H194": 0.98}}, {"eV_higher": 0.81, "net_spin_moment_mu_B": 0, "new_bonds_angstrom": {"Ge124–Ge125": 2.54, "O172–H194": 0.97}}, {"eV_higher": 1.05, "net_spin_moment_mu_B": 0, "new_bonds_angstrom": {"Ge124–Ge125": 2.61, "Ge125–O167": 2.27, "O132–H194": 0.99}}, {"eV_higher": 1.14, "net_spin_moment_mu_B": 0, "new_bonds_angstrom": {"Ge113–O142": 1.85, "Ge125–O173": 1.75, "O183–H194": 1.04}, "broken_bonds_angstrom": {"Ge113–O173": 3.02}}, {"eV_higher": 1.18, "net_spin_moment_mu_B": 0, "new_bonds_angstrom": {"Ge113–O142": 1.85, "Ge125–O173": 1.73, "O167–H194": 0.98}, "broken_bonds_angstrom": {"Ge113–O173": 3.24}}, {"eV_higher": 1.23, "net_spin_moment_mu_B": 0, "new_bonds_angstrom": {"Ge124–Ge125": 2.53, "O167–H194": 0.97}}, {"eV_higher": 1.36, "net_spin_moment_mu_B": 0, "new_bonds_angstrom": {"Ge113–O142": 1.83, "Ge125–O173": 1.72, "O132–H194": 1.05}, "broken_bonds_angstrom": {"Ge113–O173": 3.25}}, {"eV_higher": 1.57, "net_spin_moment_mu_B": 0, "new_bonds_angstrom": {"Ge125–H194": 1.52}}]}, "charge 0": {"HSE06": [{"eV_higher": 0.23, "net_spin_moment_mu_B": 1, "new_bonds_angstrom": {"O175–H194": 0.98}}], "r²SCAN": [{"eV_higher": 0.17, "net_spin_moment_mu_B": 1, "new_bonds_angstrom": {"O175–H194": 0.98}}, {"eV_higher": 0.36, "net_spin_moment_mu_B": 1, "new_bonds_angstrom": {"Ge124–H194": 1.51}}, {"eV_higher": 0.46, "net_spin_moment_mu_B": 1, "new_bonds_angstrom": {"O132–H194": 1.01}}]}, "charge −1": {"HSE06": [{"eV_higher": 0.09, "net_spin_moment_mu_B": 0, "new_bonds_angstrom": {"Ge124–H194": 1.51}}], "r²SCAN": [{"eV_higher": 0.06, "net_spin_moment_mu_B": 0, "new_bonds_angstrom": {"Ge124–H194": 1.51}}, {"eV_higher": 0.17, "net_spin_moment_mu_B": 0, "new_bonds_angstrom": {"Ge125–H194": 1.5}}, {"eV_higher": 0.28, "net_spin_moment_mu_B": 0, "new_bonds_angstrom": {"Ge125–H194": 1.49}}]}, "charge −2": {"r²SCAN": [{"eV_higher": 0.14, "net_spin_moment_mu_B": 1, "new_bonds_angstrom": {"Ge125–H194": 1.5}}]}, "charge −3": {"r²SCAN": [{"eV_higher": 0.22, "net_spin_moment_mu_B": 0, "new_bonds_angstrom": {"Ge125–H194": 1.49}}, {"eV_higher": 0.31, "net_spin_moment_mu_B": 0, "new_bonds_angstrom": {"Ge125–H194": 1.49}}]}}, "charges_tried_and_not_held_with_the_passivant": {"r²SCAN": {"+2": "a hole lay in the stack's own filled states, wholly or in part"}}, "run_times": ["r²SCAN relaxation in our DFT code, 44 runs (192 to 194 atoms): 119 to 1,975 s each on 16 vCPUs (AMD EPYC, AMD EPYC 9755, Intel Xeon).", "search of the defect's forms with the learned potential PET-MAD, 6 runs (192 to 194 atoms): 200 to 737 s each on 16 vCPUs (AMD EPYC, Intel Xeon).", "r²SCAN single point with a search for lower states in our DFT code, 7 runs (192 to 194 atoms): 159 to 839 s each on 16 vCPUs (AMD EPYC, AMD EPYC 9755, Intel Xeon, Intel Xeon Platinum 8488C).", "r²SCAN rough single points on the proposed forms in our DFT code, 16 runs (192 to 194 atoms): 46 to 278 s each on 16 vCPUs (AMD EPYC, AMD EPYC 9755, Intel Xeon, Intel Xeon 6975P-C).", "relaxations with a learned potential, and not DFT, 22 runs (192 to 194 atoms): 3 to 15 s each on one shared H100.", "HSE06 relaxation in our DFT code, 9 runs (192 to 194 atoms): 230 to 1,370 s each on 32 vCPUs (AMD EPYC, Intel Xeon).", "HSE06 single point with a search for lower states in our DFT code (193 atoms): 48 s on one H200.", "HSE06 single point with a search for lower states in our DFT code, 4 runs (192 atoms): 774 to 2,400 s each on 32 vCPUs (AMD EPYC, Intel Xeon).", "r²SCAN relaxation in our DFT code, 61 runs (193 atoms): 12 to 37 s each on one H100.", "r²SCAN single point with a search for lower states in our DFT code, 7 runs (193 atoms): 13 to 23 s each on one H100.", "HSE06 relaxation in our DFT code, 8 runs (193 atoms): 18 to 36 s each on one H100.", "HSE06 single point with a search for lower states in our DFT code, 8 runs (193 to 194 atoms): 42 to 86 s each on one H100.", "HISS single point with a search for lower states in our DFT code, 9 runs (192 to 193 atoms): 57 to 103 s each on one H100.", "HISS single point with a search for lower states in our DFT code (193 atoms): 60 s on one H200.", "TASK single point with a search for lower states in our DFT code, 9 runs (192 to 193 atoms): 13 to 27 s each on one H100.", "TASK single point with a search for lower states in our DFT code (193 atoms): 150 s on 16 vCPUs (AMD EPYC).", "r²SCAN displacements of hydrogen in our DFT code (193 atoms): 944 s on 16 vCPUs (AMD EPYC 9755)."]}